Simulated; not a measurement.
{"formula": "Zr6MnCu", "space_group": "I4/mmm", "property": "magnetic moments under pressure", "method": {"name": "r²SCAN, from cells of slightly less and more volume with the shape and atoms relaxed, at 0 K", "program": "dft", "known_error": "In our tests of r²SCAN on three strongly magnetic metals, the net moment's fall with pressure was within 12% of the measured one in two of them, but three times too small in YFe₂, and in 29 crystals whose d ln m/d ln V was 1 or more, another meta-GGA found no magnetic order in half, and typically differed by a factor of two in the rest."}, "notes": ["The remaining notes are on the crystal's structure and ground state.", "r²SCAN can give a metal moments that are too large, or that the real one lacks, and can choose the wrong order."], "structure": {"cell": {"a": 4.685, "c": 14.938}, "sites": [["Zr", "4e", 0, 0, 0.2474], ["Zr", "8g", 0, 0.5, 0.1089], ["Mn", "2a", 0, 0, 0], ["Cu", "2b", 0, 0, 0.5]], "relaxed_in": "r²SCAN", "starting_structure": "a calculated one from the Alexandria database"}, "values": {"log_moment_slope_with_log_volume": 1.42, "hydrostatic_bulk_modulus_GPa": 95.0}, "ground_state": {"method": "r²SCAN", "program": "dft", "energy_above_hull_meV_per_atom": 89, "magnetic_order": "ferromagnetic"}, "notes_on_the_results": {"notes": ["With 2% less and more volume (steps of 0.02 in ln V), and the shape and atoms relaxed, in the same magnetic order, the pressure changes by +1.95 and −1.85 GPa, which is a bulk modulus of 95.0 GPa. Each 1% of volume changes a by 0.32% and c by 0.37%.", "The integral of the spin density's size, which is 0.63 μB per atom, changes by −2.85% when squeezed and by +2.83% when stretched, so d ln m/d ln V is 1.42. The net moment changes by −0.040 and +0.014 μB per formula unit."]}, "run_times": {"this_property": ["r²SCAN relaxation in a fixed cell, 7 runs (8 atoms, 576 k-points, spin-polarised): from 13 s (1 step) to 21 s (3 steps) on 16 vCPUs (AMD EPYC), summing to 2.0 min."]}}